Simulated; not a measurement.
{"formula": "C10H14CuIS2", "space_group": "C2/m", "property": "Seebeck coefficient against doping and temperature", "of": {"carriers": "electrons"}, "method": {"name": "Boltzmann equation at a constant relaxation time, on r²SCAN's bands with spin–orbit coupling and without rVV10", "program": "The DFT code and BoltzTraP2 26.3.1", "known_error": "In our only tests with gaps over 1 eV in r²SCAN, on three oxides and TiCoSb, whose gaps reach 2.2 eV, it fell short of all 14 measured coefficients, typically by a third. Our checks add no k-points between the lines that a note describes, so a value can occasionally be off by several times what they show, above all where many bands cross near an edge, as in a supercell."}, "notes": ["Each mass is that of one parabolic band with as many electrons and the same conductivity or Seebeck coefficient.", "While one sign of carrier conducts, the coefficient depends on how the relaxation time changes with energy, and not on its length. The second set of values has scattering in proportion to the density of states, which in doped crystals missed measurements by more, nearly always falling short, and sometimes had the wrong sign.", "The highest power factor is sought among the dopings of 10¹⁷ to 10²¹ per cm³ that give the coefficient the carriers' own sign, and leave the Fermi level within 0.5 eV of the gap.", "Doping only moves the Fermi level in the static crystal's bands, which is crude at 10²¹ per cm³. Phonon drag and polarons are left out, and whether the crystal can be so doped or so heated isn't calculated.", "The remaining notes are on the crystal's structure and ground state.", "r²SCAN binds monovalent Cu in halides too weakly against divalent Cu and the metal, by 0.3 to 0.5 eV for each Cu atom in our tests against measurement. So it makes the real CuCl, CuBr and CuI unstable, and halides with less Cu too stable.", "r²SCAN+rVV10 puts Cu's and Ag's filled d levels too high, so such a compound's gap is typically 0.6 to 1.1 eV too narrow, and can close."], "caution": "Some of these results are doubtful; see the notes after them.", "values": {"net_doping_per_cm3": [1e+18, 1e+19, 1e+20, 1e+21], "seebeck_coefficient_microvolt_per_K": {"300 K": [-649, -451, -257, -85], "600 K": [-713, -514, -316, -116], "900 K": [-732, -534, -335, -128]}, "seebeck_coefficient_with_scattering_by_density_of_states_microvolt_per_K": {"300 K": [-579, -382, -191, -37], "600 K": [-668, -469, -272, -80], "900 K": [-703, -504, -306, -103]}, "seebeck_coefficient_by_axis_microvolt_per_K": {"best conducting": {"300 K": [-671, -473, -279, -99], "600 K": [-724, -526, -327, -123], "900 K": [-739, -541, -341, -133]}, "second": {"300 K": [null, null, null, null], "600 K": [null, null, null, null], "900 K": [null, null, null, null]}, "third": {"300 K": [-612, -415, -232, -116], "600 K": [-720, -522, -325, -134], "900 K": [-751, -553, -355, -155]}}, "conductivity_over_relaxation_time_1e18_per_ohm_m_s": {"300 K": [0.0076, 0.076, 0.72, 4.9], "600 K": [0.0044, 0.044, 0.42, 3.3], "900 K": [0.003, 0.029, 0.29, 2.3]}, "conductivity_over_relaxation_time_by_axis_1e18_per_ohm_m_s": {"best conducting": {"300 K": [0.012, 0.12, 1.1, 9.3], "600 K": [0.0078, 0.078, 0.76, 6.3], "900 K": [0.0055, 0.055, 0.54, 4.5]}, "second": {"300 K": [null, null, null, null], "600 K": [null, null, null, null], "900 K": [null, null, null, null]}, "third": {"300 K": [0.00053, 0.0052, 0.045, 0.28], "600 K": [0.00028, 0.0028, 0.027, 0.22], "900 K": [0.0002, 0.002, 0.02, 0.17]}}, "fermi_level_above_the_conduction_band_bottom_eV": {"300 K": [-0.13, -0.07, -0.01, 0.07], "600 K": [-0.34, -0.22, -0.1, 0.04], "900 K": [-0.55, -0.37, -0.19, 0.0]}, "conductivity_mass_in_electron_masses": {"300 K": [3.7, 3.7, 3.9, 5.7], "600 K": [6.5, 6.5, 6.7, 8.6], "900 K": [9.5, 9.6, 9.8, 12]}, "seebeck_mass_in_electron_masses": {"300 K": [3.3, 3.3, 3.3, 3.0], "600 K": [2.7, 2.7, 2.7, 2.2], "900 K": [2.1, 2.1, 2.1, 1.6]}, "highest_power_factor_over_relaxation_time_1e10_W_per_m_K2_s": {"300 K": 5.7, "600 K": 6.0, "900 K": 4.9}, "doping_at_that_power_factor_per_cm3": {"300 K": 3e+20, "600 K": 4e+20, "900 K": 4e+20}, "seebeck_coefficient_at_that_power_factor_microvolt_per_K": {"300 K": -175, "600 K": -197, "900 K": -203}, "gap_of_these_bands_eV": 2.13}, "structure": {"cell": {"a": 8.584, "b": 21.054, "c": 7.306, "beta": 107.28}, "sites": [["Cu", "4g", 0, 0.0632, 0], ["C", "8j", 0.1523, 0.2532, 0.811], ["C", "8j", 0.1682, 0.3687, 0.3705], ["C", "8j", 0.1731, 0.1955, 0.9089], ["C", "8j", 0.2289, 0.3077, 0.9015], ["C", "8j", 0.2392, 0.0877, 0.724], ["H", "8j", 0.0742, 0.3963, 0.4075], ["H", "8j", 0.0767, 0.255, 0.663], ["H", "8j", 0.1085, 0.3307, 0.2734], ["H", "8j", 0.182, 0.4346, 0.1463], ["H", "8j", 0.1773, 0.0502, 0.6256], ["H", "8j", 0.213, 0.3528, 0.826], ["H", "8j", 0.2489, 0.3477, 0.501], ["S", "8j", 0.0717, 0.1271, 0.7863], ["I", "4i", 0.2539, 0, 0.2163]], "relaxed_in": "r²SCAN+rVV10", "starting_structure": "a measured one from the Crystallography Open Database"}, "ground_state": {"method": "r²SCAN+rVV10", "program": "dft", "energy_above_hull_meV_per_atom": 94, "magnetic_order": "none"}, "notes_on_the_results": {"notes": ["The bands have a gap of 2.13 eV, against a gap of 2.17 eV without spin–orbit coupling.", "Within 0.3 eV of their bottom, the conduction bands have minima at the zone-boundary point k = (0, 1, 0) (one valley) and at the zone-boundary point k = (0, 0, 0.5) (one valley, 0.10 eV higher). Here k is in the reciprocal axes of the conventional cell. Valleys with a barrier of under 15 meV between them count as one. Where two bands cross, the interpolation can make the crossing look like a valley.", "The sums count the calculated bands' states within 1.2 eV of the band edges, with BoltzTraP2's limit on the Fermi function's argument (fd._FD_XMAX) set to 60. For the second set, our script finds the mean squared velocity at each energy in bins of 0.005 meV, on up to eight randomly shifted k-meshes.", "BoltzTraP2 interpolated the bands from 91 k-points that symmetry leaves distinct, and misses further points near the edges by about 1 meV. The crystal's lattice planes lie up to 10.5 Å apart, so each k-point near a band edge was put on a line of 12 across the zone, at right angles to those planes. As a check, the sums were repeated with lines of half as many, and with a Fourier series that is smoother from one line to the next, each time with other random shifts. That changes the given tables of Seebeck coefficients and conductivities by 5% or less, with a coefficient's size taken as at least 86 μV/K and at most 500. Any that it changes by over 5%, or doesn't give, is null, as is an axis's coefficient wherever its conductivity is. So is any mass or power factor that rests on one, or itself changes by over 10%, or whose best doping isn't settled.", "The values without an axis are for grains of all orientations side by side. In so low a symmetry the axes are the conductivity's principal ones, which are found anew at each doping and temperature. It can conduct under 5% as well along the third as it does at best, so the coefficient there is of little use.", "The remaining notes are on the crystal's structure and ground state.", "Its volume ends 8% smaller than in the measured structure from which it began. The calculation leaves out thermal and zero-point expansion."]}, "run_times": {"this_property": ["r²SCAN single point, 2 runs (56 atoms): 9 s (20 k-points) and 18 s (75 k-points) on 16 vCPUs (AMD EPYC).", "r²SCAN single point with band energies, 2 runs (56 atoms, 20 k-points): 14 s (bands at 27 k-points) and 22 s (bands at 59 k-points) on 16 vCPUs (AMD EPYC).", "r²SCAN+SOC single point with band energies, 2 runs (56 atoms, 20 k-points): 57 s (bands at 26 k-points) and 98 s (bands at 40 k-points) on 16 vCPUs (Intel Xeon).", "r²SCAN+SOC single point with band energies (56 atoms, 20 k-points, bands at 71 k-points): 3.0 min on 16 vCPUs (Intel Xeon).", "BoltzTraP2, band interpolation and Boltzmann transport, 3 runs (56 atoms, 13 bands): from 10 s (52 irreducible k-points) to 11 s (91 irreducible k-points) on 4 vCPUs (AMD EPYC), summing to 31 s.", "BoltzTraP2, band interpolation and search for valleys (56 atoms, 13 bands, 26 irreducible k-points): 2 s on 4 vCPUs (Intel Xeon).", "Together these used 1.8 vCPU-hours."]}}